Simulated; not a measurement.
{"film": "amorphous In–Ga–Zn oxide (In:Ga:Zn = 1:4:1)", "defect": "one added O", "series": "Added O atoms in amorphous In–Ga–Zn oxide (In:Ga:Zn = 1:4:1), from site to site", "method": "Plane-wave PAW DFT in our DFT code, at the one k-point (¼, ¼, ¼) and at the film's own fixed lattice. r²SCAN found the structures, with the middle of a smooth cutoff at 330 eV in the searches and then at 540 eV. HSE06, DD-PBE0 and HISS are single points at those structures, at 510 eV. DD-PBE0 has 1/ε∞ = 0.294 of exact exchange, by the film's calculated ε∞, and HISS is a double range-separated hybrid. An even number of electrons was relaxed without spin, and then tested for a lower magnetic state in r²SCAN, but in the hybrids only at a peroxide's saddles with a narrow gap. \"HSE06, relaxed\" is no single point, but has each structure converged again in HSE06. At each charge DFT relaxed starting structures about the site. Where a first round of those gave a form of the wanted sort, with an even number of electrons, a learned potential proposed more. The lowest form of that sort was taken, which needn't be the lowest in the cell. Where hops were searched, it then settled, step by step, into any lower minimum that it reaches with its charge kept, either over less than 0.2 eV or, if that minimum is no hop away, by a way no higher than its lowest hop. The film wasn't annealed about it. At −2 the added O is an oxide ion like the rest, and is taken to be the one that is left over when all O are matched to the perfect film's sites by the least movement. At 0 two O are bonded, as a peroxide. The first starts lay within about 3.5 Å of the chosen O, and were followed wherever they relaxed to. The charge −1, which has one hole within 4.2 Å of the added O, was searched from their forms. A single hole counts as trapped if two atoms have at least 0.45 of its spin in r²SCAN, by Hirshfeld's moments. r²SCAN tends to spread a hole, and to distort the film too little about it. It may find none where a hybrid would, and the hybrids' single points may bind one too weakly. That, or a missed form, would make the correlation energy U too low. So a hole was also relaxed in HSE06 directly, with the metals pushed back from one O near the defect, and the spin set there. It began from r²SCAN's lowest minimum, or from the form with no hole, and r²SCAN's starts may include its result. In \"HSE06, relaxed\", levels and comparisons between sites take the lower of the two forms, unless that hole went over 4.2 Å away. Where it's over 0.1 eV the lower, those comparisons leave out the other methods' values that involve this charge, as a film's means always do. They leave out those values in every method where HSE06's hole didn't stay at the defect, and r²SCAN's lies over 0.2 eV above one that spread or went elsewhere. A formation energy has the Fermi level at the same method's conduction edge, counts O from ½O₂ at rest, and has Kumagai and Oba's correction for a charge's images. A level (q/q′) is the Fermi level at which those charges' lowest forms tie. Unless they say otherwise, levels are counted from the same method's conduction edge in the perfect cell, with its atoms at rest, so a positive one is in the band. The valence edge is that cell's highest filled level, and a level under it means that the holes would rather be in the band. Two charges' forms may lie at different places, and what is calculated from both then includes the energy of that move. The edges are from a 2×2×2 mesh through Γ. Electrons that spread over more than a quarter of the atoms are the band's, and give no value. Atoms' charges and spins, lengths and harmonic wavenumbers are r²SCAN's, the last with all but the defect's own atoms held. A free energy adds the ideal gases, those atoms' modes and an O₂'s spin states, less the chosen O's three modes for each O of the film that those atoms include or replace, and no other change in the film's vibrations or edges. To see whether the glass itself had relaxed, each of r²SCAN's forms was undone and relaxed, which can miss a gain. A form one hop away wasn't, and may include one. It's the end of a hop that was recorded, and others may end lower. In, Ga and Zn count as bonded to O, F or N within 2.65, 2.35 and 2.5 Å, and to Cl within 0.35 more. Two anions are bonded within 2.1 Å, or 2.3 with Cl. A metal's count of O leaves out an added O₂. Its bond to O is broken or made if it passes that length by 0.15 Å on both sides. Coordinates are in Å from the middle of the defect's anions, or from the O that has most of a lone hole, as are a form's distances to the chosen site and to other forms. The film's change leaves out any atom that is added or taken out, with its bonds.", "film's_making": "The film is modelled by 8 cubic, periodic and stoichiometric cells of 174 atoms, with no surface and no hydrogen of their own. A learned potential cooled each from a melt, at 10 K/ps from 1,900 to 700 K, at no pressure. r²SCAN relaxed the cells to zero pressure, though a cube keeps a shear stress of about 1 GPa, and aged them: it put a vacancy (neutral, and +2) or a proton at each O, or a hydride beside each metal atom, relaxed, undid that and relaxed again, and kept any form that was over 0.04 eV lower with no O–O or metal–metal bond. A wider search can still find lower ones. A sputtered or ALD film isn't made so, and its structure may differ.", "known_errors": "At 30 sites of ten such defects in three compositions, r²SCAN's search was repeated with up to twice the starts and other random shakes. Of their 55 forms, 51 kept their energy within 0.05 eV. The other four differed by 0.3 to 0.5 eV (20 to 35% of r²SCAN's mean gap), two each way, so a search can miss a lower form. In cells four times as large, relaxed again in r²SCAN at the lower cutoff and with no new search, 55 formation energies moved by 0.13 eV, and 39 levels by 0.12 (root mean squares; both about 9% of that gap). Those of charged added O, of two holes and of two trapped electrons moved by up to 0.5. At the same structures, 16 r²SCAN levels differed in VASP by 0.04 eV, and 47 formation energies by 0.08 (root mean squares; 3 and 6% of that gap). From each method's conduction edge, 27 two-electron levels of added O, and of N, F or Cl in an O's place, lay on average 0.60 eV higher in r²SCAN than in the RPA with G₀W₀'s edge, and 0.42 higher in HSE06 (20 and 14% of G₀W₀'s gap). DD-PBE0's and HISS's differed from the RPA's by 2 and 4% of it (root mean squares).", "lab_check": "No energy or level of this defect in an amorphous film was compared with a measurement, so those and their trends with composition are unchecked. We found no sound measured energy of a peroxide of In, Ga or Zn. In crystals, the enthalpies of making Li₂O₂, SrO₂ and BaO₂ from their metals' oxides and O₂ were compared with measured ones, at 298 K and with r²SCAN's harmonic modes. HSE06's were too high by 0.29 eV for each added O (a root mean square; 49% of their size), which misses our bar of 0.2 eV, DD-PBE0's by 49%, HISS's by 41% and r²SCAN's by 27%. HSE06's changes between metals were off by 17% of the measured changes, within our bar of 50%. HSE06's gap of amorphous InGaZnO₄ is 21% under measured ones, and DD-PBE0's and HISS's are 8 to 9% over.", "cell": {"atoms": "In12 Ga48 Zn12 O102", "side_Å": 13.08, "film's_density_g/cm³": 5.53}, "site": "cell 6, site 131, an O that was chosen at random, apart from its cell's others", "cell's_gap_eV": {"r²SCAN": 1.68, "HSE06": 2.82, "DD-PBE0": 3.96, "HISS": 3.75, "HSE06, relaxed": 2.9}, "calculated_static_permittivity_in_the_correction": 11.9, "charges": [{"charge": "0", "starting_structures": "51", "it_is": "a peroxide ion", "bonds": ["O–O at 1.465 Å"], "its_anions": [{"atom": "O", "its_metals_(and_how_many_O_each_has)": "In at 2.19 Å (5 O), In at 2.19 Å (5 O)", "Bader_charge_e": -0.67}, {"atom": "O", "its_metals_(and_how_many_O_each_has)": "Ga at 1.87 Å (4 O), In at 2.27 Å (6 O)", "Bader_charge_e": -0.73}], "from_the_chosen_site_Å": 3.14, "film's_change": {"furthest_move": "O by 0.66 Å", "move_over_0.5_Å": "1 O", "bonds_broken": "1 In–O and 1 Ga–O"}, "atoms_within_3.5_Å_xyz": "O 0.05 0.02 0.73; O -0.05 -0.02 -0.73; Ga -1.83 -0.06 -1.32; In 0.55 -1.96 1.53; In -0.04 1.97 1.73; In 1.75 -0.97 -1.74; O 1.37 -2.46 -0.31; O -1.52 2.49 0.17; O 2.82 0.62 -0.80; O -3.04 -0.23 -0.01; O 1.38 2.97 0.60; O -1.75 1.30 -2.58; O 0.51 0.46 3.35; O 0.63 2.79 -1.90; O -1.15 -1.90 2.66", "its_own_atoms'_wavenumbers_cm⁻¹": [901, 568, 496, 299, 247, 206], "formation_energy_eV": {"r²SCAN": 0.31, "HSE06": 0.44, "DD-PBE0": 0.4, "HISS": 0.27, "HSE06, relaxed": 0.42}, "to_add_for_a_free_energy_eV": {"against": "0.2 bar of O₂"}}, {"charge": "−1", "starting_structures": "8, of which 7 trapped their charge on other atoms", "its_anions": [{"atom": "O", "its_metals_(and_how_many_O_each_has)": "Ga at 1.88 Å (5 O), Ga at 1.89 Å (4 O)", "Bader_charge_e": -0.99, "spin": 0.55}], "atoms_with_at_least_0.1_of_the_hole's_spin": [{"atom": "O", "its_metals_(and_how_many_O_each_has)": "Ga at 1.88 Å (5 O), Ga at 1.89 Å (4 O)", "Bader_charge_e": -0.99, "spin": 0.55, "is_the_defect's_own_atom": true}, {"atom": "O", "its_metals_(and_how_many_O_each_has)": "In at 2.04 Å (5 O), Ga at 2.05 Å (5 O), In at 2.19 Å (5 O)", "Bader_charge_e": -1.08, "spin": 0.39, "from_the_first_Å": 2.26, "is_the_defect's_own_atom": false}], "from_the_chosen_site_Å": 6.94, "film's_change": {"furthest_move": "O by 1.32 Å", "move_over_0.5_Å": "5 O and 3 Ga", "bonds_broken": "1 In–O and 3 Ga–O", "bonds_made": "1 In–O and 4 Ga–O"}, "atoms_within_3.5_Å_xyz": "O 0.00 0.00 0.00; Ga -1.65 -0.57 -0.70; Ga 1.71 -0.79 -0.07; O -0.39 -0.01 -2.22; O -0.23 -0.23 2.65; O 2.70 0.75 -0.39; O 1.93 -1.63 1.51; Ga -0.49 1.61 2.46; O -2.45 -1.51 0.77; O 1.80 -2.01 -1.47; O 1.03 2.39 1.80; Ga 2.10 2.38 0.19; O -1.73 -2.21 -1.53; O -2.12 1.78 1.60; O -2.98 0.63 -1.03; Ga -1.61 -1.42 2.43; In -0.64 1.99 -2.55; In 0.04 -2.14 -2.55", "formation_energy_eV": {"r²SCAN": -0.64, "HSE06": -0.54, "DD-PBE0": -1.06, "HISS": -1.03, "HSE06, relaxed": -0.6}, "of_which_the_images'_correction_in_r²SCAN_eV": 0.1, "the_hole_as_it_relaxed_in_HSE06_directly,_with_that_method's_lengths_and_spins": {"its_anions": [{"atom": "O", "its_metals_(and_how_many_O_each_has)": "Ga at 1.88 Å (4 O), Ga at 1.88 Å (5 O)", "spin": 0.51}], "atoms_with_at_least_0.1_of_the_hole's_spin": [{"atom": "O", "its_metals_(and_how_many_O_each_has)": "Ga at 1.88 Å (4 O), Ga at 1.88 Å (5 O)", "spin": 0.51, "is_the_defect's_own_atom": true}, {"atom": "O", "its_metals_(and_how_many_O_each_has)": "Ga at 2.02 Å (5 O), In at 2.03 Å (5 O), In at 2.26 Å (6 O)", "spin": 0.43, "from_the_first_Å": 2.19, "is_the_defect's_own_atom": false}], "from_the_chosen_site_Å": 6.84, "from_the_other_charges'_forms_Å": {"0": 4.3, "−2": 0.8}, "film's_change": {"furthest_move": "O by 1.00 Å", "move_over_0.5_Å": "2 O and 1 Ga", "bonds_broken": "2 Ga–O", "bonds_made": "1 In–O and 2 Ga–O"}, "formation_energy_eV": {"HSE06, relaxed": -0.63}}}, {"charge": "−2", "starting_structures": "39", "it_is": "an oxide ion", "its_anions": [{"atom": "O", "its_metals_(and_how_many_O_each_has)": "Ga at 1.87 Å (5 O), Ga at 1.87 Å (4 O), Ga at 2.06 Å (5 O)", "Bader_charge_e": -1.34}], "from_the_chosen_site_Å": 6.4, "film's_change": {"furthest_move": "O by 0.90 Å", "move_over_0.5_Å": "2 O and 1 Ga", "bonds_broken": "2 Ga–O", "bonds_made": "1 In–O and 2 Ga–O"}, "atoms_within_3.5_Å_xyz": "O 0.00 0.00 0.00; Ga -1.29 -0.05 -1.34; Ga 1.71 -0.29 -0.70; Ga -1.17 -0.74 1.52; O 0.03 0.35 2.54; O -2.37 -1.01 0.03; O 0.09 0.58 -2.56; O 2.34 -1.07 0.87; Ga -0.20 2.12 1.94; Ga 1.67 -0.49 2.56; O -1.83 2.26 1.07; O -1.44 -1.64 -2.26; O -0.56 -2.39 2.03; O 2.80 1.24 -0.95; O 1.92 -1.50 -2.10; O -2.61 1.21 -1.68; O 1.32 2.88 1.26", "its_own_atoms'_wavenumbers_cm⁻¹": [630, 549, 260], "formation_energy_eV": {"r²SCAN": -2.14, "HSE06": -2.36, "DD-PBE0": -3.35, "HISS": -3.27, "HSE06, relaxed": -2.43}, "of_which_the_images'_correction_in_r²SCAN_eV": 0.46, "to_add_for_a_free_energy_eV": {"against": "0.2 bar of O₂", "100 °C": 0.4}}], "between_the_charges'_forms_in_r²SCAN_Å": {"0 and −1": 4.3, "0 and −2": 4.8, "−1 and −2": 0.8}, "levels_from_the_conduction_edge_eV": {"(0/−2)": {"r²SCAN": -1.23, "HSE06": -1.4, "DD-PBE0": -1.87, "HISS": -1.77, "HSE06, relaxed": -1.42}, "(0/−1)": {"r²SCAN": -0.95, "HSE06": -0.98, "DD-PBE0": -1.46, "HISS": -1.29, "HSE06, relaxed": -1.05}, "(−1/−2)": {"r²SCAN": -1.5, "HSE06": -1.81, "DD-PBE0": -2.28, "HISS": -2.24, "HSE06, relaxed": -1.8}}, "those_levels_over_the_valence_edge_eV": {"(0/−2)": {"r²SCAN": 0.45, "HSE06": 1.42, "DD-PBE0": 2.08, "HISS": 1.98, "HSE06, relaxed": 1.48}, "(0/−1)": {"r²SCAN": 0.73, "HSE06": 1.84, "DD-PBE0": 2.49, "HISS": 2.46, "HSE06, relaxed": 1.85}, "(−1/−2)": {"r²SCAN": 0.18, "HSE06": 1.0, "DD-PBE0": 1.67, "HISS": 1.51, "HSE06, relaxed": 1.11}}, "stablest_of_these_charges_at_the_conduction_edge,_before_any_hop": {"r²SCAN": "−2", "HSE06": "−2", "DD-PBE0": "−2", "HISS": "−2", "HSE06, relaxed": "−2"}, "those_methods_agree_on_it": true, "notes": ["At charge −1, the film doesn't go back once the defect is undone, but in r²SCAN stays 0.29 eV over where it began.", "At charge −2, the film doesn't go back once the defect is undone, but in r²SCAN stays 0.10 eV over where it began.", "At charge −1, r²SCAN's search also reached a form that is 0.25 eV lower, but isn't counted, as it traps its charge on other atoms."], "note_on_the_runs": "A run of rough relaxations has up to four, with the time of all and the steps of the longest.", "run_times": ["rough r²SCAN relaxations of a search, in our DFT code, 37 runs (174 to 175 atoms): 77 to 1,091 s each on 4 vCPUs (AMD EPYC, Intel Xeon).", "relaxations with a learned potential, and not DFT, 2 runs (175 atoms): 6 to 7 s each on one shared H100.", "r²SCAN relaxation and single point, in our DFT code, 6 runs (174 to 175 atoms): 165 to 720 s each on 8 vCPUs (AMD EPYC, Intel Xeon).", "single points in HSE06, DD-PBE0, HISS, with the search for lower states, in our DFT code, 3 runs (175 atoms): 43 to 152 s each on one H100.", "HSE06 relaxation and single point, in our DFT code, 4 runs (175 atoms): 24 to 73 s each on one H100.", "r²SCAN force constants by finite differences, in our DFT code, 3 runs (174 to 175 atoms): 273 to 580 s each on 8 vCPUs (Intel Xeon).", "the molecule O₂ in each method, in our DFT code (2 atoms): 68 s on one H200.", "single points in HSE06, DD-PBE0, HISS, with the search for lower states, in our DFT code (174 atoms): 970 s on 16 vCPUs (AMD EPYC).", "HSE06 relaxation and single point, in our DFT code (174 atoms): 1,206 s on 16 vCPUs (Intel Xeon).", "single points in r²SCAN, HSE06, DD-PBE0, HISS, with the search for lower states, in our DFT code (174 atoms): 3,591 s on 32 vCPUs (AMD EPYC).", "single points in HSE06, with the search for lower states, in our DFT code (174 atoms): 40 s on one H100."]}